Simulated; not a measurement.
{"material": "amorphous SiO₂/largely crystalline HfO₂ with an oxide layer of Ac", "family": "dipole layers between amorphous silica and largely crystalline hafnia", "design": {"dopant": "Ac", "codopant": null, "share": 50}, "added_cations_1e14_per_cm2": {"Ac": 7.26}, "method": "Learned potentials made this structure. NEP89 quenched the two films, and PET-MAD relaxed them, and then, with every mass set to 25 u, melted the middle of the stack at 5000 K, held it at 3200 K for 4.5 ps, cooled it to 1400 K in 9 ps and then to 100 K, and relaxed it. r²SCAN at 500 eV (PAW, Γ point, dipole correction) then relaxed it for up to 12 steps, towards 0.12 eV/Å. Atoms tagged 0 stayed where the potentials put them, and those tagged 2 moved as one body. The undoped stacks' and crystalline oxides' values were calculated beforehand in the DFT code, with the same PAW files. A threshold shift is the vacuum step of a blank, which is the same stack with a layer of HfO₂, less this stack's.", "check_against_measurements": "This method missed its check: for six elements, differences between mean shifts were 0.32 V off, where 0.25 was allowed and predicting no change gives 0.44. That supports a large change's direction, and not its size. The other quantities are unchecked. No measured shift was compared for Ac.", "limits": "There is no silicon channel, gate metal or fixed charge, and the layer was put at the interface by hand. The potentials have no explicit long-range electrostatics. PET-MAD's energies favour large dipoles more than r²SCAN's do, so it probably exaggerates differences between layers. The slab's free faces can set its gap. The melt's height is fixed by an assumed volume for each oxide, which the added thickness mostly repeats.", "note": "This is one small glass. Its step scatters from glass to glass by 0.6 to 1.2 V, depending on the layer, so only the mean of many is a prediction. A state's shares are as the DFT code divides it among the atoms, and another division would give other shares.", "zero_of_the_shifts": "The blank only adds HfO₂ to HfO₂, which should shift nothing, yet its vacuum step lies 0.26 ± 0.05 V from that of the stack with no layer, for an unknown cause. So the zero of these shifts is unsure by about that much, and those from the blank were mostly more negative than the measured ones.", "threshold_shift_of_all_cells_V": {"mean": -0.705, "standard_error": 0.076, "cells": 128, "mean_from_the_stack_with_no_layer": -0.44}, "r2SCAN": {"vacuum_step_hafnia_less_silica_eV": -0.873, "slab_gap_eV": 4.133, "highest_filled_state_shares": {"O": 0.93, "Si": 0.01, "Hf": 0.02, "Ac": 0.04}, "lowest_empty_state_shares": {"O": 0.59, "Si": 0.04, "Hf": 0.19, "Ac": 0.19}, "threshold_shift_V": -0.621, "largest_force_left_eV_per_angstrom": 0.224, "dopants": {"Ac": {"effective_coordination_number": 5.63, "oxygen_bond_angstrom": 2.551, "share_of_its_oxygens_on_Si": 0.38, "share_of_its_oxygens_on_Hf": 0.73}}, "Si_O_Si_bridges": 42, "oxygens_on_one_Si": 12, "O_O_bonds": 0}, "HSE06_on_that_structure": {"vacuum_step_hafnia_less_silica_eV": -0.995, "slab_gap_eV": 5.12}, "structure_from_the_learned_potentials": {"cell_angstrom": [10.5, 10.5, 30.0], "elements": "O Si Si O O Si Si O O Si O O Si O O O O O Si O O O O O O O O O Si O O Si O O O Si Si O O O Si O O O Si O O Si O O Si Si Si O Si O O O O Si O O Si Si Si O Si Si O O O O Hf Hf O Hf Hf O O O Hf Hf O O O O O O O O O O Hf O O O Hf Hf Hf O O O O O O Hf O Hf O O O O O O O O O Hf Hf Hf O O O Hf O O O Hf O O Hf Hf Hf O O Hf O O Hf O O Hf O Hf Ac O O O Ac O O O Ac O O O Ac Ac Ac O Ac O Ac O", "tags": "10001011111010010011000010101010111011110000100001011100011010100010011012111211221212221212222112122111222112121122222121111112121121222211112211111111111111111111", "positions_angstrom": [[10.006, 10.43, 10.235], [2.773, 7.508, 6.181], [5.548, 6.995, 6.985], [3.584, 1.217, 7.926], [3.996, 3.878, 10.294], [3.217, 6.475, 8.691], [0.228, 4.667, 10.469], [1.322, 3.478, 10.497], [5.965, 2.793, 14.426], [6.669, 3.452, 15.725], [8.363, 2.521, 9.22], [2.497, 7.604, 7.78], [2.795, 2.95, 11.002], [8.548, 8.969, 6.023], [0.393, 4.509, 6.76], [9.6, 7.612, 11.741], [6.854, 7.806, 7.497], [10.115, 5.268, 9.123], [4.045, 0.814, 9.418], [0.892, 9.91, 15.917], [9.142, 8.653, 8.593], [6.147, 5.694, 6.224], [2.276, 0.732, 5.794], [8.913, 0.657, 7.56], [0.914, 5.861, 11.289], [10.33, 0.14, 5.416], [5.836, 7.795, 10.87], [8.212, 4.478, 7.467], [8.586, 0.161, 11.076], [4.796, 1.503, 5.644], [8.42, 1.746, 11.684], [2.027, 4.667, 6.713], [3.309, 7.168, 10.196], [2.293, 10.192, 13.679], [6.053, 2.581, 16.998], [0.05, 9.358, 9.014], [5.423, 3.411, 9.645], [2.923, 1.4, 10.455], [6.375, 5.089, 15.84], [1.581, 7.921, 12.61], [6.69, 4.342, 6.924], [7.545, 0.778, 5.3], [4.416, 7.71, 6.029], [2.776, 3.269, 6.304], [1.48, 0.519, 14.873], [5.593, 3.934, 8.066], [2.401, 5.958, 5.746], [9.656, 5.201, 7.575], [9.346, 6.672, 6.964], [5.338, 1.778, 9.821], [8.824, 0.057, 6.028], [4.376, 8.374, 10.664], [0.635, 7.499, 11.36], [0.896, 8.306, 9.954], [1.202, 10.078, 6.121], [2.55, 5.073, 8.202], [4.798, 6.534, 8.345], [9.368, 4.076, 11.224], [2.953, 2.874, 12.598], [6.364, 1.635, 6.057], [6.707, 3.809, 10.652], [6.475, 1.238, 7.639], [8.177, 3.056, 10.735], [3.366, 1.736, 6.41], [7.773, 1.135, 8.622], [0.888, 9.844, 7.712], [2.821, 8.648, 13.333], [8.456, 7.984, 7.289], [6.737, 3.186, 5.812], [3.922, 8.984, 12.154], [7.493, 0.124, 9.85], [1.851, 8.677, 5.528], [4.424, 1.987, 20.723], [4.575, 2.348, 24.274], [10.423, 5.841, 15.384], [7.742, 5.781, 19.343], [1.134, 0.652, 20.341], [2.824, 1.199, 24.698], [4.347, 3.687, 19.546], [8.743, 5.812, 17.609], [2.822, 10.265, 23.171], [6.328, 10.264, 23.169], [10.26, 2.266, 20.337], [4.575, 3.6, 22.693], [2.359, 2.321, 20.617], [6.327, 8.891, 24.639], [9.825, 8.89, 24.651], [8.086, 8.852, 22.688], [5.883, 6.094, 18.637], [2.823, 6.452, 24.7], [3.963, 7.495, 20.047], [4.575, 0.876, 22.884], [9.822, 5.01, 23.175], [8.074, 6.128, 22.88], [6.326, 1.199, 24.698], [1.201, 7.407, 17.796], [8.115, 2.467, 20.785], [4.574, 7.598, 24.271], [4.589, 9.346, 19.809], [1.067, 8.852, 22.688], [8.077, 3.602, 22.691], [8.098, 3.758, 19.33], [8.441, 0.637, 16.916], [4.773, 0.964, 18.986], [1.074, 0.879, 22.882], [2.822, 5.011, 23.178], [4.574, 6.126, 22.885], [1.075, 3.894, 20.59], [6.276, 2.191, 21.234], [6.326, 3.64, 24.646], [8.616, 7.576, 19.948], [8.077, 0.879, 22.879], [8.345, 3.448, 15.72], [1.382, 0.977, 18.318], [1.074, 3.601, 22.695], [2.821, 8.891, 24.639], [6.325, 6.45, 24.698], [8.077, 2.346, 24.273], [6.325, 5.012, 23.175], [8.348, 5.919, 15.591], [4.576, 8.851, 22.688], [1.236, 9.294, 19.558], [2.624, 5.22, 21.037], [1.765, 9.343, 17.661], [7.721, 7.721, 14.991], [1.031, 4.469, 18.682], [0.178, 1.322, 14.354], [8.076, 7.598, 24.271], [6.447, 9.262, 18.656], [9.82, 3.638, 24.649], [1.165, 5.552, 16.951], [6.54, 0.564, 17.596], [1.071, 7.599, 24.272], [3.147, 5.366, 16.776], [9.822, 6.446, 24.7], [9.825, 10.26, 23.173], [9.825, 1.195, 24.7], [1.072, 6.127, 22.884], [4.625, 5.591, 20.255], [6.407, 5.314, 21.049], [0.93, 3.56, 16.242], [7.959, 9.468, 20.329], [2.825, 3.641, 24.65], [1.074, 2.345, 24.277], [4.459, 1.27, 13.634], [4.278, 9.732, 9.685], [8.145, 9.804, 12.366], [3.705, 9.134, 17.821], [3.314, 2.842, 17.45], [7.96, 0.876, 19.466], [6.162, 10.398, 15.751], [2.767, 1.403, 15.428], [10.361, 3.781, 13.995], [9.988, 5.1, 21.047], [6.172, 9.878, 21.086], [8.441, 5.268, 13.679], [9.717, 2.511, 17.687], [0.675, 7.281, 20.519], [8.449, 10.054, 14.846], [3.146, 10.469, 20.943], [7.518, 7.125, 12.345], [9.81, 10.167, 21.05], [4.824, 7.136, 16.538], [3.501, 7.978, 14.617]]}, "structure_after_r2SCAN": {"cell_angstrom": [10.5, 10.5, 30.0], "elements": "O Si Si O O Si Si O O Si O O Si O O O O O Si O O O O O O O O O Si O O Si O O O Si Si O O O Si O O O Si O O Si O O Si Si Si O Si O O O O Si O O Si Si Si O Si Si O O O O Hf Hf O Hf Hf O O O Hf Hf O O O O O O O O O O Hf O O O Hf Hf Hf O O O O O O Hf O Hf O O O O O O O O O Hf Hf Hf O O O Hf O O O Hf O O Hf Hf Hf O O Hf O O Hf O O Hf O Hf Ac O O O Ac O O O Ac O O O Ac Ac Ac O Ac O Ac O", "tags": "10001011111010010011000010101010111011110000100001011100011010100010011012111211221212221212222112122111222112121122222121111112121121222211112211111111111111111111", "positions_angstrom": [[10.045, 10.471, 10.181], [2.773, 7.508, 6.181], [5.548, 6.995, 6.985], [3.584, 1.217, 7.926], [4.0, 3.907, 10.291], [3.217, 6.475, 8.691], [0.214, 4.666, 10.453], [1.325, 3.52, 10.361], [5.776, 3.086, 14.01], [6.26, 3.833, 15.348], [8.36, 2.524, 9.196], [2.497, 7.604, 7.78], [2.755, 3.037, 11.008], [8.548, 8.969, 6.023], [0.393, 4.509, 6.76], [9.329, 7.409, 11.188], [6.854, 7.806, 7.497], [10.115, 5.268, 9.123], [3.983, 0.86, 9.44], [0.354, 10.206, 15.594], [9.142, 8.653, 8.593], [6.147, 5.694, 6.224], [2.276, 0.732, 5.794], [8.913, 0.657, 7.56], [0.85, 5.848, 11.356], [10.33, 0.14, 5.416], [5.547, 8.035, 10.94], [8.212, 4.478, 7.467], [8.635, 0.179, 11.034], [4.796, 1.503, 5.644], [8.395, 1.737, 11.634], [2.027, 4.667, 6.713], [3.202, 7.125, 10.188], [1.743, 10.528, 13.36], [5.501, 2.947, 16.553], [0.05, 9.358, 9.014], [5.408, 3.406, 9.646], [2.92, 1.477, 10.506], [5.949, 5.455, 15.456], [1.06, 8.077, 12.611], [6.69, 4.342, 6.924], [7.545, 0.778, 5.3], [4.416, 7.71, 6.029], [2.776, 3.269, 6.304], [1.049, 0.847, 14.622], [5.593, 3.934, 8.066], [2.401, 5.958, 5.746], [9.656, 5.201, 7.575], [9.346, 6.672, 6.964], [5.322, 1.773, 9.802], [8.824, 0.057, 6.028], [4.071, 8.479, 10.654], [0.4, 7.472, 11.248], [0.906, 8.302, 9.916], [1.202, 10.078, 6.121], [2.55, 5.073, 8.202], [4.798, 6.534, 8.345], [9.363, 4.053, 11.184], [2.764, 3.067, 12.596], [6.364, 1.635, 6.057], [6.702, 3.815, 10.613], [6.475, 1.238, 7.639], [8.157, 3.054, 10.712], [3.366, 1.736, 6.41], [7.773, 1.135, 8.622], [0.888, 9.844, 7.712], [2.284, 8.97, 13.188], [8.456, 7.984, 7.289], [6.737, 3.186, 5.812], [3.404, 9.133, 12.007], [7.512, 0.108, 9.833], [1.851, 8.677, 5.528], [4.024, 2.539, 20.382], [4.151, 2.951, 23.93], [10.096, 6.333, 15.181], [7.404, 6.295, 19.114], [0.721, 1.2, 19.997], [2.4, 1.803, 24.354], [3.999, 4.226, 19.234], [8.394, 6.243, 17.396], [2.398, 10.868, 22.827], [5.903, 10.867, 22.825], [9.843, 2.828, 20.012], [4.151, 4.204, 22.348], [1.947, 2.897, 20.184], [5.903, 9.494, 24.295], [9.401, 9.493, 24.306], [7.662, 9.456, 22.344], [5.556, 6.642, 18.353], [2.399, 7.055, 24.356], [3.521, 8.027, 19.742], [4.151, 1.479, 22.539], [9.398, 5.613, 22.831], [7.65, 6.732, 22.536], [5.902, 1.802, 24.353], [0.851, 7.996, 17.494], [7.68, 2.946, 20.474], [4.15, 8.202, 23.927], [4.182, 9.874, 19.519], [0.643, 9.456, 22.344], [7.653, 4.206, 22.346], [7.644, 4.251, 19.06], [7.986, 1.138, 16.62], [4.407, 1.484, 18.701], [0.65, 1.483, 22.538], [2.397, 5.615, 22.834], [4.149, 6.729, 22.54], [0.639, 4.439, 20.262], [5.85, 2.738, 20.988], [5.902, 4.244, 24.301], [8.248, 8.13, 19.627], [7.653, 1.482, 22.535], [7.913, 3.898, 15.583], [0.925, 1.504, 17.974], [0.65, 4.204, 22.351], [2.396, 9.495, 24.295], [5.9, 7.054, 24.354], [7.653, 2.949, 23.929], [5.9, 5.616, 22.83], [8.016, 6.171, 15.402], [4.152, 9.454, 22.344], [0.853, 9.86, 19.228], [2.221, 5.755, 20.71], [1.421, 9.924, 17.343], [7.292, 7.954, 14.814], [0.615, 5.172, 18.431], [-0.193, 1.779, 14.204], [7.652, 8.202, 23.926], [6.031, 9.732, 18.379], [9.396, 4.241, 24.305], [0.904, 6.142, 16.685], [6.104, 1.023, 17.294], [0.647, 8.202, 23.928], [2.866, 5.923, 16.565], [9.397, 7.05, 24.356], [9.401, 10.864, 22.829], [9.4, 1.798, 24.356], [0.648, 6.73, 22.54], [4.244, 6.14, 19.882], [5.99, 5.893, 20.745], [0.734, 4.079, 16.043], [7.553, 9.987, 20.01], [2.4, 4.244, 24.306], [0.65, 2.949, 23.933], [4.25, 1.343, 13.727], [4.069, 9.762, 9.601], [8.29, 9.776, 12.309], [3.344, 9.694, 17.571], [2.899, 3.367, 17.148], [7.502, 1.399, 19.14], [5.701, 10.666, 15.514], [2.361, 1.522, 15.342], [10.318, 4.255, 13.778], [9.52, 5.672, 20.71], [5.773, 10.436, 20.773], [8.269, 5.497, 13.504], [9.315, 3.044, 17.404], [0.376, 7.777, 20.092], [8.32, 10.258, 14.764], [2.727, 11.05, 20.628], [7.316, 7.29, 12.218], [9.376, 10.779, 20.716], [4.639, 7.711, 16.223], [2.991, 8.497, 14.536]]}, "run_times": ["melt and quench of 2 cells with the learned potential PET-MAD, 64 runs (164 atoms): 2,915 to 5,634 s each on 4 vCPUs (AMD EPYC, Intel Xeon).", "r²SCAN relaxation, 128 runs (164 atoms): 361 to 2,056 s each on 16 vCPUs (AMD EPYC, Intel Xeon).", "HSE06 single point, 4 runs (164 atoms): 862 to 1,192 s each on 16 vCPUs (AMD EPYC)."]}